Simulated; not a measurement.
{"formula": "Sr2YFeO5", "space_group": "Cmc2_1", "property": "relaxed structure and formation energy", "method": {"name": "r²SCAN+U (U = 2.5 eV on Fe)", "program": "dft", "known_error": "On oxides and halides with a U in our tests, it missed measured formation enthalpies by 0.03 eV per atom and volumes by 1% on average. Its competing phases and elements may have used one too. Put on one zero, their energies agreed within 0.13 meV per atom in nine of ten, but about one magnetic run in fifty ended in another state."}, "notes": ["A learned potential took the relaxation's first steps, and DFT finished it. No distortion of lower symmetry was looked for, except any that an order of spins or orbitals brings, so the crystal may be unstable against one.", "The hull is built from a list of measured and predicted phases of these elements, in the same method. Most of those were relaxed by a learned potential and then loosely by DFT, which in a few left the potential's cell as it was.", "The energies of the metals with a U, and of O₂, F₂ and Cl₂, each have a shift that is fitted to measured formation enthalpies.", "A label such as Sr1 counts that element's sites, in the structure's order.", "The formation energy is relative to fcc Sr (ferromagnetic in r²SCAN, unlike the real metal; the moments lower that metal by about 8 meV per Sr atom), hcp Y (ferromagnetic in r²SCAN, unlike the real metal; the moments lower that metal by about 40 meV per Y atom), Fe's fitted energy and O₂'s fitted energy.", "Our list of phases has no other structure of this formula, so none was compared.", "Its gap is called direct or indirect in the zone of the magnetic cell, which is twice as large as the crystal's primitive cell and folds its bands.", "In our tests on oxides, the gap in r²SCAN with a U missed measured ones by 0.5 eV on average, and was about as often too wide as too narrow.", "r²SCAN+U can choose the wrong magnetic order, or give one to a crystal that really has none."], "structure": {"cell": {"a": 3.4, "b": 14.204, "c": 10.716}, "sites": [["Sr", "4a", 0, 0.1167, 0], ["Sr", "4a", 0, 0.1332, 0.4207], ["Y", "4a", 0, 0.2146, 0.7026], ["Fe", "4a", 0, 0.4947, 0.2358], ["O", "4a", 0, 0.0491, 0.6752], ["O", "4a", 0, 0.2881, 0.0621], ["O", "4a", 0, 0.3, 0.3394], ["O", "4a", 0, 0.3741, 0.6964], ["O", "4a", 0, 0.4979, 0.9098]], "relaxed_in": "r²SCAN+U (U = 2.5 eV on Fe)", "before_relaxation": {"source": "a calculated one from the Alexandria database", "space_group": "Cmc2_1", "cell": {"a": 3.439, "b": 14.316, "c": 10.906}, "sites": [["Sr", "4a", 0, 0.1174, 0], ["Sr", "4a", 0, 0.1326, 0.4281], ["Y", "4a", 0, 0.2173, 0.7052], ["Fe", "4a", 0, 0.4943, 0.2366], ["O", "4a", 0, 0.0526, 0.6758], ["O", "4a", 0, 0.2873, 0.0649], ["O", "4a", 0, 0.2966, 0.3409], ["O", "4a", 0, 0.376, 0.692], ["O", "4a", 0, 0.4977, 0.9096]]}}, "values": {"formation_energy_eV_per_atom": -2.954, "energy_above_hull_meV_per_atom": 47, "band_gap_eV": 3.15, "gap_is_direct": true, "least_direct_gap_eV": 3.15, "density_g_per_cm3": 5.13, "volume_Å3_per_atom": 14.38, "magnetic_order": "antiferromagnetic", "kind_of_order_is_decided_in_this_method": true, "net_moment_μB_per_formula_unit": 0.0, "dimensions_of_bonding": 3, "is_polar": true, "nearest_neighbours_Å": {"Fe–O": 1.87, "Y–O": 2.25, "Sr–O": 2.52}, "neighbours": {"Sr1": "8 O at 2.52 to 3.01 Å [1 more O at 3.61 Å]", "Sr2": "8 O (5 at 2.52 to 2.54 and 3 at 2.95 to 2.98 Å)", "Y": "6 O (2 at 2.25, 3 at 2.27 and 1 at 2.37 Å) [YO₆ octahedron, angles 82 to 98°]", "Fe": "4 O (1 at 1.87, 1 at 1.91 and 2 at 1.92 Å) [FeO₄, with angles of 100, 104, 111 and 124°]", "O1": "2 Fe at 1.92 Å (124° apart), 1 Y at 2.37 Å and 2 Sr at 2.98 and 3.01 Å", "O2 and O3": "2 Y at 2.25 to 2.27 Å (97 to 98° apart) and 3 Sr at 2.52 to 2.69 Å", "O4": "1 Fe at 1.91 Å, 1 Y at 2.27 Å and 4 Sr (2 at 2.71 and 2 at 2.95 Å)", "O5": "1 Fe at 1.87 Å and 4 Sr (2 at 2.52 and 2 at 2.58 Å)"}, "shortest_distances_of_other_pairs_Å": {"Sr–Y": 3.23, "Sr–Fe": 3.27, "Sr–Sr": 3.4, "Y–Y": 3.4, "Fe–Fe": 3.4, "Y–Fe": 3.44}, "lowest_mixture_of_other_formulas": [{"formula": "Sr3Fe2O6", "space_group": "I4/mmm", "share_of_atoms": 0.611, "formation_energy_eV_per_atom": -2.55, "structure_is_from": "the Materials Project"}, {"formula": "SrY2O4", "space_group": "Pnma", "share_of_atoms": 0.389, "formation_energy_eV_per_atom": -3.711, "structure_is_from": "the Materials Project"}], "energy_above_that_mixture_meV_per_atom": 47}, "notes_on_the_results": {"notes": ["Through its 8 O, Sr1 shares faces with 3 Sr, edges with 3 Sr, 3 Y and 2 Fe, and corners with 4 Sr, 3 Y and 2 Fe. Through its 8 O, Sr2 shares faces with 3 Sr and 1 Y, edges with 3 Sr, 2 Y and 2 Fe, and corners with 4 Sr, 2 Y and 2 Fe. Through its 6 O, Y shares a face with 1 Sr, edges with 5 Sr and 2 Y, and corners with 5 Sr and 3 Fe. Through its 4 O, Fe shares edges with 4 Sr, and corners with 4 Sr, 3 Y and 2 Fe (Fe–O–Fe 124°).", "Occupations of the d shells' natural orbitals, out of 1 for each spin, with U = 2.5 eV on Fe: Fe, majority 1.00 × 2, 0.99 × 3 and minority 0.25, 0.22, 0.20, 0.13 × 2."]}, "run_times": {"relaxation_and_ground_state": ["The learned potential PET-OMat, first guess at the structure, which DFT may not use (18 atoms): 14 s on 4 vCPUs (Intel Xeon).", "r²SCAN+U single point, 9 runs: from 16 s (18 atoms, 60 k-points, spin-polarised, light settings) to 58 s (36 atoms, 20 k-points, spin-polarised, light settings) on 4 vCPUs (AMD EPYC), summing to 4.6 min.", "r²SCAN+U single point, 9 runs (spin-polarised): from 20 s (36 atoms, 20 k-points, light settings) to 99 s (72 atoms, 36 k-points, light settings) on 16 vCPUs (AMD EPYC), summing to 5.5 min.", "r²SCAN+U relaxation, 2 runs (spin-polarised, 6 steps): 19 s (18 atoms, 40 k-points) and 27 s (36 atoms, 20 k-points) on 16 vCPUs (AMD EPYC).", "r²SCAN+U single point with band energies, 2 runs (36 atoms, 90 k-points, spin-polarised): 63 s (bands at 5 k-points) and 2.3 min (bands at 69 k-points) on 16 vCPUs (AMD EPYC).", "Together these used 2.9 vCPU-hours."]}}